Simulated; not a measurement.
{"formula": "FeTiIrO6", "space_group": "P-31c", "property": "magnetocrystalline anisotropy and orbital moments", "method": {"name": "r²SCAN with spin–orbit coupling, by second variation with a local stand-in for r²SCAN's exchange–correlation kernel in the spins' response", "program": "dft", "known_error": "On 20 ferromagnetic metals in our tests, given their measured structures and orders, it had the measured easy direction for 15 and the anisotropy constant within a factor of two for 10, but another order can reverse its sign."}, "notes": ["The finest k-mesh has 2,560 points, with 110 empty bands and a smearing of 0.1 eV.", "In the calculated order, spins are opposed in all of the Fe–Ir pairs at 3.61 Å and in none of the Fe–Fe pairs at 4.40 Å. The real crystal's pattern can be another.", "The remaining notes are on the crystal's structure and ground state.", "The magnetic orders were compared without spin–orbit coupling, which is strong on Ir, and can change which is lowest.", "r²SCAN+U can choose the wrong magnetic order, or give one to a crystal that really has none."], "caution": "The crystal's structure or ground state is in some doubt; see the notes after the results.", "values": {"anisotropy_constant_MJ_per_m3": null}, "structure": {"cell": {"a": 4.965, "c": 8.809}, "sites": [["Fe", "2b", 0, 0, 0], ["Ti", "2c", "1/3", "2/3", 0.25], ["Ir", "2d", "2/3", "1/3", 0.25], ["O", "12i", 0.001, 0.3392, 0.1286]], "relaxed_in": "r²SCAN+U (U = 2.5 eV on Fe and 1.4 eV on Ti)", "starting_structure": "a calculated one from the Alexandria database"}, "ground_state": {"method": "r²SCAN+U", "program": "dft", "energy_above_hull_meV_per_atom": 97, "magnetic_order": "ferrimagnetic"}, "notes_on_the_results": {"notes": ["None of the figures below is given as a value, since it is an oxide or a halide that comes out as a metal, which is often false and then spoils the anisotropy.", "Spin–orbit coupling is added to the collinear state by second variation. In r²SCAN the spin moments within atomic spheres are Fe 3.79, Ti 0.05, Ir −0.62, O −0.04 μB. This calculation leaves out the U, so its moments and gap differ from the ground state's. The net spin moment gives μ₀M = 0.37 T. The magnetic atoms are taken to be those of Fe and Ir.", "The easy axis comes out as c. Spins at right angles to it, along [1 −1 0], cost 15405.41 meV per magnetic atom more, so K = 52492.54 MJ/m³, to within about 1.84 from the k-points and their smearing.", "Orbital moments within atomic spheres, in second variation, with the spins along c and then along [1 −1 0], and positive where parallel to the atom's spin: Fe 0.025 and 0.002; Ti 0.006 and 0.020; Ir 0.131 and 0.228; O 0.013 and 0.014 μB.", "The remaining notes are on the crystal's structure and ground state.", "The Ir ions lie on a symmetry axis and, by a rough count from the net moment, may have their d level partly filled, and no run started from a Jahn–Teller distortion that alternates from ion to ion. So r²SCAN+U could have missed a gap that needs such a distortion, or an order of the orbitals or charges.", "The crystal comes out as a metal with its U, which suits insulators: a U favours moments, and an order of charges or orbitals that would open a gap can be missed.", "Spin–orbit coupling takes the ground state's density of states at the Fermi level from 0.31 to 0.19 per eV per atom."]}, "run_times": {"this_property": ["r²SCAN single point with force-theorem magnetic anisotropy, 2 runs (18 atoms, 320 k-points, spin-polarised): 55 s and 4.0 min (2,560-point k-mesh for the non-self-consistent bands) on 16 vCPUs (Intel Xeon).", "pymatgen, Ewald sums of magnetic dipoles: 1 s on 4 vCPUs (AMD EPYC).", "Together these used 80 vCPU-minutes."]}}